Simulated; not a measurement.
{"formula": "Al2Si2O5(OH)4", "space_group": "Cc", "property": "spin–orbit splittings at the band edges", "method": {"name": "r²SCAN with spin–orbit coupling", "program": "dft", "known_error": "In our tests on 11 semiconductors with no atom heavier than tellurium, r²SCAN's split-off energies were typically 5% under the measured ones (in Carrier and Wei, arXiv:cond-mat/0403409), while its gaps are usually too narrow, and its spin splittings have had only one test against measurement (Sakano et al., arXiv:1205.3005)."}, "notes": ["The bands, and so the gap, were made self-consistent with spin–orbit coupling, with no atom moved.", "Coordinates of k are in the reciprocal axes of the conventional cell.", "The remaining notes are on the crystal's structure and ground state.", "The gap in r²SCAN+rVV10 is typically 20 to 30% too narrow, by our tests."], "values": {"r²SCAN_gap_without_the_coupling_eV": 5.94, "r²SCAN_gap_with_the_coupling_eV": 5.94, "valence_top_at": "near k = (0.01, 0.42, 0)", "conduction_bottom_at": "Γ", "valence_spin_splitting_meV": 1, "conduction_spin_splitting_meV": 0, "conduction_spin_splitting_coefficient_α_eV_Å": "under 0.05"}, "structure": {"cell": {"a": 8.837, "b": 5.125, "c": 14.429, "beta": 98.96}, "sites": [["Al", "4a", 0, 0.0771, 0], ["Al", "4a", 0.1638, 0.4172, 0.5001], ["H", "4a", 0.0525, 0.4032, 0.1331], ["H", "4a", 0.2616, 0.0188, 0.5859], ["H", "4a", 0.3701, 0.4247, 0.1318], ["H", "4a", 0.4054, 0.1765, 0.9193], ["Si", "4a", 0.1009, 0.2414, 0.8079], ["Si", "4a", 0.2717, 0.2716, 0.3091], ["O", "4a", 0.0014, 0.2311, 0.4253], ["O", "4a", 0.0345, 0.3928, 0.0655], ["O", "4a", 0.1171, 0.2704, 0.9202], ["O", "4a", 0.1484, 0.5135, 0.7617], ["O", "4a", 0.1648, 0.1049, 0.5673], ["O", "4a", 0.21, -0.0153, 0.278], ["O", "4a", 0.3097, 0.3055, 0.4211], ["O", "4a", 0.3483, 0.4545, 0.0651], ["O", "4a", 0.4247, 0.3168, 0.261]], "relaxed_in": "r²SCAN+rVV10", "starting_structure": "a measured one from the Crystallography Open Database"}, "ground_state": {"method": "r²SCAN+rVV10", "program": "dft", "energy_above_hull_meV_per_atom": 9, "magnetic_order": "none"}, "notes_on_the_results": {"notes": ["Without the coupling, neither edge is a threefold level that lies clear of the other bands, so no split-off energy is given.", "Spins at the valence edge: the band's two branches lie 1.3 meV apart. The edge is a valley away from the k-points at which time reversal makes them meet, so it has no linear coefficient.", "Spins at the conduction edge: the band's two branches lie within 1 meV of each other. Near Γ they have no splitting that is linear in k, or one with a coefficient under 0.05 eV Å."]}, "run_times": {"this_property": ["r²SCAN single point (34 atoms, 30 k-points): 18 s on 4 vCPUs (AMD EPYC).", "r²SCAN single point (34 atoms, 120 k-points): 18 s on 16 vCPUs (AMD EPYC).", "r²SCAN single point with band energies, 2 runs (34 atoms, 30 k-points): 8 s (bands at 25 k-points) and 22 s (bands at 78 k-points) on 16 vCPUs (AMD EPYC).", "r²SCAN+SOC single point with band energies (34 atoms, 30 k-points, with a search for the band edges over many further k-points): 2.2 min on 16 vCPUs (AMD EPYC).", "Together these used 50 vCPU-minutes."]}}